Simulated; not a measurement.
{"fragment": "SiF3N(CH3)2", "formula": "SiC2H6NF3", "face": "ZrSi₂(021)", "about": "Part of a network of reactions for the thermal atomic layer deposition of ZrSi2 on itself. The slab was cut from the crystal at rev-vdW-DF2's lattice (a = 3.698, b = 14.789, c = 3.674 Å), and is 8.9 Å thick, with its lowest 56% of atoms held and Si outermost. In rev-vdW-DF2 it had the lowest surface energy, by only 2.8%, of 36 endings of 9 low-index faces that aren't polar, each in its smallest cell, at chemical potentials midway between those of the film's equilibria with its two neighbouring solids. In rev-vdW-DF2's tests of this slab with Cl, CO and an adatom, a finer k-mesh than the energies' moved an energy of adsorption by up to 0.02 eV (1.3%), a wider cell (where the site was the same) by 0.03 eV (2.3%), and more held layers by 0.10 eV (7.1%), where the percentages are of those energies' mean size. By rev-vdW-DF2's static energies this ending would take up more Si even at the film's Si-poor limit, so a lone fragment here binds to a face that would probably be partly covered.", "method": "Plane-wave PAW DFT. rev-vdW-DF2 made the structures and vibrations, from starts that learned potentials proposed, and r²SCAN+rVV10, optB88-vdW and RPBE are single points on those structures. optB88-vdW is close kin to rev-vdW-DF2, so their agreement shows little, and RPBE has no dispersion, so it binds large fragments too weakly. A star marks what is adsorbed. Each fragment is alone in its cell on a clean face, where a film that grows is crowded and rough. Energies are electronic, with no zero-point energy unless they say so. The slab is Zr18Si36, with its lowest 30 atoms held, in a cell of 0.92 nm² by 27.5 Å, with a dipole correction. Its k-mesh is 2×2 shifted for structures and 3×3 for energies, which are extrapolated from a Gaussian smearing of 0.2 eV. Each energy had a search for lower electronic states. rev-vdW-DF2's also tested for a magnet, and the other methods have spin only where it found one. Free molecules and solids were relaxed in rev-vdW-DF2 too, in cells and meshes of their own, and each method has one cutoff for them and the slab. Atoms count as bonded within 1.22 times the sum of their covalent radii plus 0.1 Å, and hollows of different stacking aren't told apart. Wavenumbers are with the slab held still, so by the reduced mass the stretch of a bond to one of its atoms is too low, by up to about half where that atom is much the lighter.", "search": "The learned potential PET-MAD relaxed 112 starts, which were made by bringing the free molecule down onto the face, so a form that lies behind a barrier isn't among them. It then tried 96 changes to the lowest. Another learned potential relaxed 144 more starts. DFT relaxed 5 of the proposed structures.", "known_errors": ["Against 9 binding energies of H, O and small molecules on Ru, Rh and Ir, derived from measurements, the mean absolute error was 0.33 eV (29% of the mean size) in rev-vdW-DF2, 0.49 (43%) in r²SCAN+rVV10, 0.33 (29%) in optB88-vdW and 0.29 (25%) in RPBE. In rev-vdW-DF2, all of them were too strong. RPBE's error is mostly that of NH₃ and two alkanes, which it binds too weakly or not at all. In rev-vdW-DF2, 7 differences between them of over 0.2 eV (0.61 on average) were 25% off, and 100% had the right sign. So rev-vdW-DF2 missed our pass mark (0.2 eV and 25%, with differences under 50% off and 85% right in sign). Trends between faces are barely tested. No measured case had a halogen, a precursor or a large ligand, or was on Mo or a compound.", "A random 75 early fragments were searched again, about three times as hard and from another seed. In rev-vdW-DF2 that found a state over 0.1 eV lower (3% of a mean formation energy) in 6 of them, by at most 0.8 eV. The larger ones among them had had about 50 to 65 starts on PET-MAD, where later ones have 112."], "adsorption_energy_eV": {"reaction": "SiF3N(CH3)2(g) → SiF3N(CH3)2*", "rev-vdW-DF2": -0.5, "r²SCAN+rVV10": -0.54, "optB88-vdW": -0.61, "RPBE": 0.21, "range": "0.82 eV, 176% of their mean size (0.11 eV without RPBE)", "signs": "differ, but only by RPBE's"}, "formation_energy_eV": {"reaction": "2 CH4(g) + NH3(g) + SiH4(g) + 3 HF(g) → SiF3N(CH3)2* + 6 H2(g)", "rev-vdW-DF2": -3.08, "r²SCAN+rVV10": -3.19, "optB88-vdW": -3.39, "RPBE": -1.43, "range": "1.96 eV, 71% of their mean size (0.31 eV without RPBE)", "signs": "agree"}, "desorption": {"about": "Whole, by detailed balance with an ideal gas, assuming that every collision sticks with no barrier, on 15 sites a nm². It may react sooner. The adsorbate's atoms vibrate harmonically on a rigid slab, with imaginary modes and those under 50 cm⁻¹ raised to that, which understates the entropy of what is loosely bound.", "°C": [200, 300, 400], "rev-vdW-DF2_zero_point_change_on_adsorbing_eV": 0.02, "free_energy_of_adsorption_at_10_Pa_eV": {"rev-vdW-DF2": [0.76, 1.01, 1.26], "r²SCAN+rVV10": [0.73, 0.98, 1.22], "optB88-vdW": [0.65, 0.9, 1.15]}, "log10_rate_constant_per_s": {"rev-vdW-DF2": [12.0, 12.7, 13.2], "r²SCAN+rVV10": [11.6, 12.4, 12.9], "optB88-vdW": [10.8, 11.7, 12.4], "range": [1.2, 1.0, 0.8]}, "unbound_at_this_structure_or_too_weakly_bound_for_a_rate_in": ["RPBE"]}, "in_rev-vdW-DF2": {"bonded": "no bond to the slab", "bonds_to_the_slab_Å": "none, and the nearest contact is 2.88 Å", "own_bonds_Å": {"C1–N5": 1.47, "N5–C6": 1.47, "N5–Si10": 1.7, "Si10–F11": 1.59, "Si10–F12": 1.59, "Si10–F13": 1.59}, "bader_charge_e": -0.03, "bader_charges_e": {"C1": 0.32, "N5": -1.47, "C6": 0.32, "Si10": 3.25, "F11": -0.86, "F12": -0.84, "F13": -0.86}, "work_function_eV": {"clean": 4.95, "with_it": 4.54}, "largest_move_of_a_slab_atom_Å": 0.03, "wavenumbers_cm-1": "13 16 43 44 51 59 122 155 168 221 225 270 276 310 364 387 402 639 831 921 949 987 1051 1077 1127 1145 1279 1397 1420 1423 1433 1444 1466 2889 2892 2938 2943 3021 3022", "poses_and_their_eV_above_it_on_the_structures_mesh": [["no bond to the slab", 0.0], ["F to 1 Zr", 0.04]], "structure_Å": "C1 0.00 0.00 3.03; H2 0.37 -0.31 4.03; H3 0.65 -0.46 2.27; H4 -1.02 -0.39 2.88; N5 0.03 1.46 2.87; C6 1.37 2.02 3.02; H7 1.79 1.80 4.02; H8 2.04 1.58 2.26; H9 1.36 3.11 2.88; Si10 -1.34 2.39 3.27; F11 -2.64 1.69 2.69; F12 -1.59 2.57 4.83; F13 -1.18 3.85 2.68"}, "run_times": ["a search for a fragment's poses with the learned potential PET-MAD (67 atoms): 498 s on 16 vCPUs (Intel Xeon).", "relaxations with a learned potential, and not DFT (67 atoms): 33 s on one shared H100.", "rev-vdW-DF2 relaxation of a slab, 6 runs (54 to 67 atoms): 18 to 440 s each on 16 vCPUs (AMD EPYC, Intel Xeon).", "rev-vdW-DF2 single point on a slab, with a search for lower electronic states, 4 runs (54 to 67 atoms): 10 to 330 s each on 16 vCPUs (AMD EPYC, Intel Xeon).", "r²SCAN+rVV10 single point on a slab, with a search for lower electronic states, 2 runs (54 to 67 atoms): 64 to 227 s each on 16 vCPUs (AMD EPYC, Intel Xeon).", "optB88-vdW single point on a slab, with a search for lower electronic states, 2 runs (54 to 67 atoms): 23 to 75 s each on 16 vCPUs (AMD EPYC, Intel Xeon).", "RPBE single point on a slab, with a search for lower electronic states, 2 runs (54 to 67 atoms): 42 to 93 s each on 16 vCPUs (Intel Xeon).", "rev-vdW-DF2 force constants of an adsorbate by finite differences in the DFT code, 3 runs (67 atoms): 190 to 785 s each on 16 vCPUs (AMD EPYC, Intel Xeon)."]}